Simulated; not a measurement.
{"formula": "HgIn4P4S", "space_group": "R3m", "property": "point defect", "of": {"defect": "La on Hg's site"}, "method": {"name": "r²SCAN+rVV10 supercell at one k-point, searched from several starting structures in PBEsol, corrected for its size, and set against HSE06's band edges", "program": "VASP 6.6.1, with our DFT code for the band edges and the permittivity, and pydefect 0.10.1 for the correction"}, "notes": ["Charges from +1 to −1 were calculated, in a supercell of 70 atoms whose images lie 11.0 Å apart. There, at one mean-value k-point, away from Γ, VASP relaxed twelve defect structures with PBEsol, and then, with r²SCAN+rVV10, the best at each charge that the defect held. A relaxation stops, often at its first step in the second functional, once it is predicted to gain under 4 meV more in the first or 8 meV in the second, and that gain is counted. One that runs out of steps may have up to 50 meV left. The size correction (after Kumagai and Oba) uses a static permittivity of 13.1 to 15.1 by axis.", "Where La has a partly filled d or f shell, its levels are less sure, since r²SCAN misplaces such a shell.", "Only the nearest neighbours are listed, so longer bonds may be left out.", "The remaining notes are on the crystal's structure and ground state.", "Without spin–orbit coupling, a narrow gap in r²SCAN+rVV10 of a compound of Sb, Te, Hg or Tl can be too wide as well as too narrow."], "caution": "Some of these results are doubtful; see the notes after them.", "values": {"host_band_gap_eV": 1.17, "stable_charges": [1, 0], "transition_levels": [{"charges": "+1/0", "above_valence_band_eV": 1.16, "below_conduction_band_eV": 0.01, "kind": "shallow donor"}], "formation_energy_with_fermi_level_at_valence_band_top_eV": {"+1": 0.74, "0": 1.9}, "formation_energy_with_fermi_level_in_mid_gap_eV": 1.32, "growth_for_these_energies": {"favours_the_defect": "most", "chemical_potentials_from_elements_at_0_K_eV": {"La": -5.18, "Hg": 0.0}, "in_equilibrium_with": ["the phases into which the crystal would decompose, in its place", "elemental Hg", "elemental P", "solid InP from the Materials Project", "solid In₂S₃ from the Materials Project", "solid La₃InS₆ from the Materials Project"]}}, "structure": {"cell": {"a": 4.158, "c": 51.099}, "sites": [["Hg", "3a", 0, 0, 0], ["In", "3a", 0, 0, 0.1974], ["In", "3a", 0, 0, 0.3976], ["In", "3a", 0, 0, 0.5969], ["In", "3a", 0, 0, 0.7975], ["P", "3a", 0, 0, 0.0481], ["P", "3a", 0, 0, 0.2474], ["P", "3a", 0, 0, 0.4477], ["P", "3a", 0, 0, 0.8475], ["S", "3a", 0, 0, 0.6455]], "relaxed_in": "r²SCAN+rVV10", "starting_structure": "a calculated one, made by putting other elements into a structure from the Materials Project or the Crystallography Open Database and relaxing it with the learned potential PET-OMat"}, "ground_state": {"method": "r²SCAN+rVV10", "program": "our DFT code", "energy_above_hull_meV_per_atom": 26, "magnetic_order": "none"}, "notes_on_the_results": {"notes": ["Aligned by the mean electrostatic potential, HSE06's valence-band top lies 0.24 eV below r²SCAN+rVV10's, and its conduction-band bottom 0.16 eV above r²SCAN+rVV10's, whose gap is 0.77 eV with the supercell's settings. These values leave out spin–orbit coupling, which narrows the ground state's gap by 0.04 eV. Unless it is said below, a deep level stays put while those edges move, so its depth changes by that edge's shift.", "The level (+1/0) is shallow: no deeper state of its electron was found by a search that began in PBEsol, and a hydrogen-like model with a calculated band mass of 0.098 free-electron masses binds it by under 0.01 eV.", "At a charge of +1, it has 3 S at 2.76 Å and 1 P at 2.82 Å, where Hg had 1 P at 2.46 Å and 3 S at 2.63 Å, and lies 0.4 Å off the site.", "These energies put the crystal 26 meV per atom above its competing phases of other formulas, which is within the functional's error, so it is taken as level with them, which narrows the chemical potentials' range or fixes them.", "With the Fermi level at the valence-band top, the formation energy is 4.25 eV at a charge of −1. By these runs that charge is never stable, and in a larger cell the defect may not keep it."], "on_the_method": {"known_error": "Twenty donors' levels were 0.15 eV from measured ones on average, but the seven deeper than 0.1 eV were 0.4 off and the worst 1.4; formation energies were 0.5 eV off for Schottky and Frenkel pairs, nearly all in halides, and a like calculation of neutral oxygen vacancies was 0.8 eV off."}}, "run_times": {"this_property": ["Our DFT code, r²SCAN single point, 2 runs (10 atoms): 12 s (49 k-points) and 19 s (196 k-points) on 4 vCPUs (AMD EPYC).", "Our DFT code, r²SCAN single point with band energies, 2 runs (10 atoms, 121 k-points): 11 s (bands at 3 k-points) and 28 s (bands at 72 k-points) on 4 vCPUs (AMD EPYC).", "Our DFT code, HSE06 single point with band energies (10 atoms, 100 k-points, bands at 1 k-point): 29 min on 16 vCPUs (AMD EPYC).", "Our DFT code, r²SCAN single point with band energies (10 atoms, 100 k-points, bands at 4 k-points): 9 s on 4 vCPUs (AMD EPYC).", "Our DFT code, r²SCAN DFPT Γ-point phonons, permittivity and Born charges with their ground state (10 atoms, 121 k-points, 800-point k-mesh for the density and further k-points of its own for the field's response): 1.8 min on 16 vCPUs (AMD EPYC).", "pydefect, finite-size charge corrections, 12 runs: 3 to 4 s each on 4 vCPUs (Intel Xeon), summing to 39 s.", "Its runs, timed or not, include those on the perfect crystal, and any on an element, but not those behind its hull of competing phases."]}}